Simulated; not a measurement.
{"formula": "FrRbVSe3", "space_group": "C2/m", "property": "band gap", "method": {"name": "HSE06, without phonons or spin–orbit coupling, but for the values that name the coupling", "program": "dft", "known_error": "In our tests on 44 magnetic insulators of 3d metals, HSE06 missed the measured gap, mostly an edge of absorption, by 0.7 eV on average, and was usually too wide."}, "notes": ["Whether the gap is direct is judged in the zone of the magnetic cell, which is twice as large as the crystal's primitive cell and folds its bands.", "HSE06 can open a false gap in a magnetic chalcogenide, pnictide or intermetallic compound of V, Cr, Fe, Co or Ni that is really a metal, or make a real gap far too wide: in one of our tests three times the measured one.", "That is with the moments along c, and is only an estimate, since a magnet's band edges may be other states in the two methods.", "The remaining notes are on the crystal's structure and ground state.", "Nearly all the compounds of Fr from which the hull is built are copies of like elements' compounds, so a missing competing phase is likelier than usual.", "r²SCAN+rVV10 can choose the wrong magnetic order, or give one to a crystal that really has none."], "values": {"band_gap_eV": 2.27, "gap_type": "indirect", "least_direct_gap_eV": 2.32, "band_gap_with_spin_orbit_eV": 2.27, "sizes_of_the_largest_moments_within_atomic_spheres_μB": {"V": 0.81}}, "structure": {"cell": {"a": 14.092, "b": 7.351, "c": 10.267, "beta": 126.91}, "sites": [["Fr", "4i", 0.2062, 0, 0.8227], ["Rb", "4i", 0.4176, 0, 0.6478], ["V", "4i", 0.1106, 0, 0.1716], ["Se", "4g", 0, 0.2515, 0], ["Se", "4i", 0.1125, 0, 0.3939], ["Se", "4i", 0.298, 0, 0.2425]], "relaxed_in": "r²SCAN+rVV10", "starting_structure": "a guess, made by putting other elements into another crystal's structure, with its cell estimated from like compounds, by learned potentials and a fit to DFT's volumes"}, "ground_state": {"method": "r²SCAN+rVV10", "program": "dft", "energy_above_hull_meV_per_atom": 9, "band_gap_eV": 0.85, "band_gap_with_spin_orbit_eV": 0.85, "magnetic_order": "antiferromagnetic"}, "notes_on_the_results": {"notes": ["Spin–orbit coupling doesn't change the gap in r²SCAN+rVV10 on this structure, and so is taken not to change HSE06's."]}, "run_times": {"this_property": ["HSE06 single point (24 atoms, 8 k-points, spin-polarised): 33 s on 32 vCPUs (AMD EPYC)."]}}